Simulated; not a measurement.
{"formula": "Co7Ge4", "space_group": "P-6m2", "property": "surface energy and work function", "of": {"face": "(0 0 0 1)", "terminations": ["Ge, with Co at 1.17 Å beneath it as cut", "Co, with Co at 1.16 Å and Ge at 1.39 Å beneath it as cut"]}, "method": {"name": "r²SCAN on a slab", "program": "dft"}, "notes": ["The cut breaks 29.4 Co–Ge (2.33 to 2.57 Å) and 7.4 Co–Co (2.34 Å) bonds per nm², for the two new faces together.", "The slab's two sides differ, so its energy and stress are their means, and any pair of numbers is in the order of the terminations.", "The slab is bare and stoichiometric. A learned potential (PET-OMat) chose its cut and starting positions, from which r²SCAN relaxed it, with its middle held.", "The remaining notes are on the crystal's structure and ground state.", "r²SCAN puts the magnetic metals Cr, Fe and Co too low in energy beside many of their compounds, so one that has been made can seem unstable, most of all where that element is among its competing phases.", "r²SCAN can give a metal moments that are too large, or that the real one lacks, and can choose the wrong order."], "caution": "Some of these results are doubtful; see the notes after them.", "structure": {"cell": {"a": 3.963, "c": 9.906}, "sites": [["Co", "1a", 0, 0, 0], ["Co", "2h", "1/3", "2/3", 0.1284], ["Co", "2h", "1/3", "2/3", 0.3818], ["Co", "2i", "2/3", "1/3", 0.2651], ["Ge", "1e", "2/3", "1/3", 0], ["Ge", "1f", "2/3", "1/3", 0.5], ["Ge", "2g", 0, 0, 0.242]], "relaxed_in": "r²SCAN", "starting_structure": "a calculated one from the Alexandria database", "slab": {"atoms": 44, "thickness_A": 19.8, "surface_cell": {"a": 4.0, "b": 6.81, "gamma": 90.0}}}, "values": {"mean_surface_energy_J_per_m2": null, "work_function_eV": null}, "ground_state": {"method": "r²SCAN", "program": "dft", "energy_above_hull_meV_per_atom": 115, "magnetic_order": "antiferromagnetic", "kind_of_order_is_decided_in_this_method": false}, "notes_on_the_results": {"notes": ["The slab, or the cell that it's set against, may not have kept the crystal's state of spins and orbitals. More than 3.5 Å below the face, neighbouring atoms move 0.6 Å against each other as the slab relaxes, so it may no longer be a piece of this crystal. So its figures are unreliable, and none is given as a value.", "The remaining notes are on the crystal's structure and ground state.", "The magnetic order is undecided, since the lowest states are too close to rank with confidence.", "In its magnetic order, a distortion strains the crystal by up to 0.8% and shifts atoms by up to 0.03 Å, which is averaged out in the structure that is given."], "on_the_method": {"known_error": "None applies, since it gives no value."}}, "run_times": {"this_property": ["The learned potential PET-OMat, first guess at the structure, which DFT may not use (22 atoms): 9 s on 4 vCPUs (Intel Xeon).", "The learned potential PET-OMat, screening and relaxations of candidate slabs, 4 runs (at most 96 atoms): from 80 s (1 face) to 7.4 min (8 faces) on 16 vCPUs (AMD EPYC), summing to 15 min.", "r²SCAN relaxation in a fixed cell, 6 runs (spin-polarised, cell with vacuum): from 4.4 min (44 atoms, 60 k-points, 5 steps) to 77 min (88 atoms, 20 k-points, 21 steps) on 16 vCPUs, summing to 3.4 h.", "r²SCAN single point, 11 runs (spin-polarised): from 2.2 min (22 atoms, 840 k-points) to 28 min (88 atoms, 42 k-points, cell with vacuum) on 16 vCPUs, summing to 1.9 h.", "Together these used 89 vCPU-hours.", "These runs were for 6 cuts of its faces together."]}}